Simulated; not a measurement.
{"formula": "K2AgTaS4", "space_group": "Fddd", "property": "orbital make-up of the electronic states", "method": {"name": "r²SCAN+rVV10, with Löwdin's projections of the states", "program": "our DFT code", "known_error": "In our tests on 61 crystals, our DFT code and VASP agreed within 0.05 eV on a centre and 1 point on a share nine times in ten, but another choice of orbitals often changes a share by 10 to 60% of itself, and typically moves a centre by 0.1 eV, or by 0.3 for an early metal's d and 0.7 for a metal's p."}, "notes": ["Our DFT code projects the states on free atoms' orbitals, made orthogonal by Löwdin's method, and our own script averages over energy, so counts and shares are approximate.", "A shell's centre is the mean energy of the middle 80% of its filled states, over all its element's atoms, and its marks are the means around their 10% and 90% points. Its count includes its share of the bonds, so a formally empty shell has one too.", "Energies are from the valence-band top, and states are counted down to −12 eV, or −17 for K 3p, Ta 5d and S 3p. A shell may have gaps between its marks, so its centre is a mean and needn't be a level. Weight in a distant band can pull a mark far out, and the centre too.", "The shares of the highest filled and the lowest empty state are means over any states that are degenerate with them. Those within 0.3 eV can differ, since a flatter band nearby can outweigh that state.", "The rest of the states lies in shells that aren't named, such as most elements' outer s, or in no orbital, as between the atoms. Most metals' empty p shells aren't projected on, so their neighbours' counts and shares take in part of that weight.", "These states are calculated without spin–orbit coupling, which would split Ta 5d.", "The remaining notes are on the crystal's structure and ground state.", "r²SCAN+rVV10 puts Cu's and Ag's filled d levels too high, so such a compound's gap is typically 0.6 to 1.1 eV too narrow, and can close."], "structure": {"origin_choice": 2, "cell": {"a": 5.907, "b": 13.071, "c": 22.381}, "sites": [["K", "16g", 0.125, 0.125, 0.4434], ["Ag", "8a", 0.125, 0.125, 0.125], ["Ta", "8b", 0.125, 0.125, 0.625], ["S", "32h", 0.0889, 0.2704, 0.9343]], "relaxed_in": "r²SCAN+rVV10", "starting_structure": "a measured one from the Crystallography Open Database"}, "values": {"filled_shells": {"K 3p": {"electrons_per_atom": 6.0, "centre_eV": -13.24, "lower_mark_eV": -13.4, "upper_mark_eV": -13.1}, "Ag 4d": {"electrons_per_atom": 9.8, "centre_eV": -3.45, "lower_mark_eV": -4.4, "upper_mark_eV": -1.3}, "Ta 5d": {"electrons_per_atom": 3.8, "centre_eV": null, "lower_mark_eV": null, "upper_mark_eV": -1.7}, "S 3p": {"electrons_per_atom": 4.8, "centre_eV": -2.08, "lower_mark_eV": -3.9, "upper_mark_eV": -0.5}}, "shares_within_0.3_eV_of_the_valence_band_top_percent": {"S 3p": 82, "Ag 4d": 15, "Ta 5d": 1, "the rest": 2}, "shares_within_0.3_eV_of_the_conduction_band_bottom_percent": {"Ta 5d": 55, "S 3p": 28, "Ag 4d": 2, "the rest": 16}, "shares_of_the_highest_filled_state_percent": {"S 3p": 83, "Ag 4d": 15, "the rest": 2}, "shares_of_the_lowest_empty_state_percent": {"Ta 5d": 51, "S 3p": 27, "Ag 4d": 2, "the rest": 20}}, "ground_state": {"method": "r²SCAN+rVV10", "program": "our DFT code", "energy_above_hull_meV_per_atom": 0, "magnetic_order": "none"}, "notes_on_the_results": {"notes": ["Part of Ta 5d lies far down, among the s bands, which pull its lower mark down to −9.0 eV, and can pull its centre too, which comes out at −2.97 eV, so neither is given as a value.", "The highest energy at which K 3p holds most of the states is −13.16 eV, and the next band begins 0.50 eV above that."]}, "run_times": {"this_property": ["Our DFT code, r²SCAN+rVV10 single point with density of states (16 atoms, 5×5×5 k-mesh, 11×11×11 k-mesh for the density of states): 57 s on 16 vCPUs (AMD EPYC)."]}}